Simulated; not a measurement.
{"formula": "CuBe2GaTe4", "space_group": "I-42m", "property": "band gap", "method": {"name": "HSE06, without phonons or spin–orbit coupling, but for the values that name the coupling", "program": "dft", "known_error": "In our tests on 80 compounds of Cu or Ag, HSE06 missed the measured gap by 0.35 eV on average, and was usually too narrow."}, "notes": ["The change that spin–orbit coupling makes to the gap is from HSE06 made self-consistent with it.", "Coordinates of k are in the reciprocal axes of the conventional cell."], "values": {"band_gap_eV": 1.61, "gap_type": "indirect", "valence_top_at": "Γ", "conduction_bottom_at": "zone-boundary point k = (0, 0, 1)", "least_direct_gap_eV": 2.34, "least_direct_gap_at": "Γ", "band_gap_with_spin_orbit_eV": 1.35, "least_direct_gap_with_spin_orbit_eV": 2.06}, "structure": {"cell": {"a": 5.816, "c": 11.635}, "sites": [["Cu", "2a", 0, 0, 0], ["Be", "4d", 0, 0.5, 0.25], ["Ga", "2b", 0, 0, 0.5], ["Te", "8i", 0.2443, 0.2443, 0.1332]], "relaxed_in": "r²SCAN+rVV10", "starting_structure": "a calculated one, made by putting other elements into a structure from the Materials Project or the Crystallography Open Database and relaxing it with the learned potential PET-OMat"}, "ground_state": {"method": "r²SCAN+rVV10", "program": "dft", "energy_above_hull_meV_per_atom": 18, "band_gap_eV": 1.05, "band_gap_with_spin_orbit_eV": 0.84, "magnetic_order": "none"}, "run_times": {"this_property": ["HSE06 single point with band energies (8 atoms, 75 k-points, bands at 4 k-points): 54 s on 16 vCPUs (AMD EPYC).", "HSE06 single point (8 atoms, 16 k-points): 11 s on 16 vCPUs (AMD EPYC).", "HSE06+SOC single point (8 atoms, 16 k-points): 43 s on 16 vCPUs (AMD EPYC).", "Together these used 29 vCPU-minutes."]}}